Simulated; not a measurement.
{"formula": "Y4Au3In", "space_group": "P4/mmm", "property": "relaxed structure and formation energy", "method": {"name": "r²SCAN", "program": "our DFT code", "known_error": "On alloys and other crystals with few anions or none in our tests, it missed measured formation enthalpies by 0.05 eV per atom and volumes by 1.5% on average. Its competing phases and elements may have used any of our builds. Put on one zero, their energies agreed within 0.13 meV per atom in nine of ten, but about one magnetic run in fifty ended in another state."}, "notes": ["A learned potential took the relaxation's first steps, and DFT finished it. No distortion of lower symmetry was looked for, except any that an order of spins or orbitals brings, so the crystal may be unstable against one.", "The values with spin–orbit coupling rest on a further run, with no atom moved. All the others leave it out. In our tests on six compounds, our DFT code and VASP differed by 0.01 eV per atom on average in the coupling's effect on the formation energy.", "The hull is built from a list of measured and predicted phases of these elements, in the same method. Most of those were relaxed by a learned potential and then loosely by DFT, which in a few left the potential's cell as it was.", "In our tests the cohesive energies of 22 transition metals missed by 0.4 eV per atom on average, and a compound carries its elements' errors in proportion.", "The states at the Fermi level are averaged over about 0.1 eV.", "A label such as Au1 counts that element's sites, in the structure's order.", "The formation energy is relative to hcp Y (ferromagnetic in r²SCAN, unlike the real metal; the moments lower that metal by about 40 meV per Y atom), fcc Au and tetragonal In.", "Our list of phases has no other structure of this formula, so none was compared."], "values": {"formation_energy_eV_per_atom": -0.819, "energy_above_hull_meV_per_atom": 57, "cohesive_energy_eV_per_atom": 4.46, "band_gap_eV": 0.0, "states_at_fermi_level_per_eV_per_atom": 0.56, "unenhanced_sommerfeld_coefficient_mJ_per_K2_per_mol_of_atoms": 1.33, "density_g_per_cm3": 9.19, "volume_Å3_per_atom": 23.98, "magnetic_order": "none", "formation_energy_with_spin_orbit_eV_per_atom": -0.838, "band_gap_with_spin_orbit_eV": 0.0, "states_at_fermi_level_with_spin_orbit_per_eV_per_atom": 0.58, "dimensions_of_bonding": 3, "is_polar": false, "nearest_neighbours_Å": {"Y–Au": 3.11, "Y–In": 3.19}, "neighbours": {"Y": "6 Au (4 at 3.11 and 2 at 3.19 Å), 2 In at 3.19 Å and 5 Y (1 at 3.54 and 4 at 3.61 Å)", "Au1": "8 Y at 3.11 Å and 6 Au (4 at 3.61 and 2 at 3.67 Å)", "Au2": "8 Y at 3.19 Å and 4 In at 3.61 Å", "Au3": "8 Y at 3.11 Å, 4 Au at 3.61 Å and 2 In at 3.67 Å", "In": "8 Y at 3.19 Å and 6 Au (4 at 3.61 and 2 at 3.67 Å)"}, "lowest_mixture_of_other_formulas": [{"formula": "YAu", "space_group": "Cmcm", "share_of_atoms": 0.667, "formation_energy_eV_per_atom": -0.957, "structure_is_from": "the Materials Project"}, {"formula": "Y5Au2In4", "space_group": "Pbam", "share_of_atoms": 0.229, "formation_energy_eV_per_atom": -0.771, "structure_is_by_analogy": true}, {"formula": "Y3In2", "space_group": "I4/mcm", "share_of_atoms": 0.104, "formation_energy_eV_per_atom": -0.592, "structure_is_by_analogy": true}], "energy_above_that_mixture_meV_per_atom": 57}, "structure": {"cell": {"a": 5.11, "c": 7.346}, "sites": [["Y", "4i", 0, 0.5, 0.2407], ["Au", "1a", 0, 0, 0], ["Au", "1b", 0, 0, 0.5], ["Au", "1c", 0.5, 0.5, 0], ["In", "1d", 0.5, 0.5, 0.5]], "relaxed_in": "r²SCAN", "before_relaxation": {"source": "a calculated one from the Alexandria database", "space_group": "P4/mmm", "cell": {"a": 5.142, "c": 7.371}, "sites": [["Y", "4i", 0, 0.5, 0.2412], ["Au", "1a", 0, 0, 0], ["Au", "1b", 0, 0, 0.5], ["Au", "1c", 0.5, 0.5, 0], ["In", "1d", 0.5, 0.5, 0.5]]}}, "notes_on_the_results": {"notes": ["No lower state came from starting with parallel spins."]}, "run_times": {"relaxation_and_ground_state": ["The learned potential PET-MAD, first guess at the structure, which DFT may not use (8 atoms): 14 s on 4 vCPUs (AMD EPYC).", "Our DFT code, r²SCAN single point, 5 runs (8 atoms): from 5 s (245 k-points, light settings) to 15 s (64 k-points, spin-polarised) on 4 vCPUs (AMD EPYC), summing to 56 s.", "Our DFT code, r²SCAN relaxation (8 atoms, 192 k-points, 4 steps): 14 s on 4 vCPUs (AMD EPYC).", "Our DFT code, r²SCAN single point with band energies (8 atoms, 256 k-points, bands at 138 k-points): 9 s on 16 vCPUs (AMD EPYC).", "Our DFT code, r²SCAN single point with density of states (8 atoms, 108 k-points, 864-point k-mesh for the density of states): 14 s on 4 vCPUs (AMD EPYC).", "Our DFT code, r²SCAN+SOC single point with density of states (8 atoms, 108 k-points, 864-point k-mesh for the density of states): 14 s on 16 vCPUs (AMD EPYC).", "Together these used 13 vCPU-minutes."]}}